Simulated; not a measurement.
{"formula": "Hg", "space_group": "P6/mmm", "property": "surface energy and work function", "of": {"face": "(0 0 0 1)", "termination": "half a plane of Hg, with 2 Hg at 1.58 Å beneath it as cut"}, "method": {"name": "r²SCAN on a slab", "program": "dft", "known_error": "In our r²SCAN tests, work functions were 0.2 eV too low on average and up to 0.7 (37 faces of 16 crystals), and five elements' mean surface energies within 21% of measurement; compounds' are untested."}, "notes": ["The surface stress is rough: in our test on one face of a metal, it went from 0.8 to 1.9 N/m with the mesh and the thickness.", "The cut leaves half of one plane on each side, and a face that ends in a whole plane can have very different values.", "The cut breaks 35.1 Hg–Hg (3.17 to 3.52 Å) bonds per nm², for the two new faces together.", "The slab is bare and stoichiometric. A learned potential (PET-OMat) chose its cut and starting positions, from which r²SCAN relaxed it. A reconstruction may have been missed, and no other thickness was tried.", "The values leave out spin–orbit coupling."], "caution": "Some of these results are doubtful; see the notes after them.", "structure": {"cell": {"a": 5.439, "c": 3.169}, "sites": [["Hg", "1a", 0, 0, 0], ["Hg", "2d", "1/3", "2/3", 0.5]], "relaxed_in": "r²SCAN", "starting_structure": "a calculated one from the Materials Project", "slab": {"atoms": 30, "thickness_A": 15.8, "surface_cell": {"a": 5.44, "b": 9.42, "gamma": 90.0}}}, "values": {"surface_energy_J_per_m2": 0.23, "work_function_eV": 4.23, "tensile_surface_stress_averaged_over_directions_N_per_m": 0.2, "outer_atoms_move_out_from_slab_middle_A": {"Hg": -0.06}}, "measured": ["Measured on Hg (solid): work function 4.49 eV (bulk, stated for liquid or solid).", "Measured on Hg (solid, R-3m): work function 4.49 eV (83 to 234 K, photoelectric threshold).", "Measured on Hg (solid, R-3m): work function 4.43 eV (polycrystal, 173 K)."], "ground_state": {"method": "r²SCAN", "program": "dft", "energy_above_hull_meV_per_atom": 0, "magnetic_order": "none"}, "notes_on_the_results": {"notes": ["The atoms of so soft a crystal can stay where the learned potential left them, with forces under the limit, so the outer atoms' moves are unsure.", "Another cut of this face gives 0.23 J/m², as the mean of its two sides."]}, "run_times": {"this_property": ["The learned potential PET-OMat, first guess at the structure, which DFT may not use (3 atoms): 9 s on 4 vCPUs (AMD EPYC).", "The learned potential PET-OMat, screening and relaxations of candidate slabs, 3 runs (at most 112 atoms): from 51 s (1 face) to 3.6 min (11 faces) on 16 vCPUs (AMD EPYC), summing to 5.4 min.", "r²SCAN relaxation in a fixed cell, 5 runs (cell with vacuum): from 11 s (9 atoms, 84 k-points, 4 steps) to 98 s (30 atoms, 30 k-points, 7 steps) on 16 vCPUs (AMD EPYC), summing to 3.2 min.", "r²SCAN single point, 3 runs: from 13 s (6 atoms, 1,260 k-points) to 81 s (30 atoms, 63 k-points, cell with vacuum) on 16 vCPUs (AMD EPYC), summing to 2.4 min.", "r²SCAN single point, 6 runs: from 9 s (3 atoms, 2,100 k-points) to 50 s (3 atoms, 2,646 k-points) on 4 vCPUs (AMD EPYC), summing to 3.0 min.", "Together these used 3.1 vCPU-hours.", "These runs were for 5 cuts of its faces together."]}}